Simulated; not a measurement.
{"formula": "KCaBeCl5", "space_group": "C2/c", "property": "electric field gradients and quadrupole couplings", "method": {"name": "r²SCAN+rVV10", "program": "dft", "known_error": "In our tests on 74 crystals, 83 quadrupole couplings of various elements lay typically 10% from the measured ones, and within 25% four times in five, though small ones can be far off."}, "notes": ["The gradients are for atoms at rest. Vzz is the tensor's principal value of largest size. A coupling is the size of eQVzz/h, for the isotope's tabulated quadrupole moment Q (Stone, IAEA, INDC(NDS)-0833, 2021). A site's number counts its element's sites in the structure's order.", "The remaining notes are on the crystal's structure and ground state.", "The gap of a halide in r²SCAN+rVV10 is typically 25 to 35% too narrow, by our tests."], "caution": "Some of these results are doubtful; see the notes after them.", "values": {"sites": {"K": {"Vzz_1e21_V_per_m2": 2.31, "asymmetry": 0.87, "isotope": "39K", "quadrupole_coupling_size_MHz": 3.37, "highest_NQR_line_MHz": 1.89}, "Ca": {"Vzz_1e21_V_per_m2": -3.54, "asymmetry": 0.35, "isotope": "43Ca", "quadrupole_coupling_size_MHz": 3.49, "highest_NQR_line_MHz": 0.739}, "Be": {"Vzz_1e21_V_per_m2": 0.023, "asymmetry": 0.81, "isotope": "9Be", "quadrupole_coupling_size_MHz": 0.03, "highest_NQR_line_MHz": 0.017}, "Cl1": {"Vzz_1e21_V_per_m2": 2.56, "asymmetry": 0.85, "Vzz_axis": "along c", "isotope": "35Cl", "quadrupole_coupling_size_MHz": 5.05, "highest_NQR_line_MHz": 2.81}, "Cl2": {"Vzz_1e21_V_per_m2": 9.65, "asymmetry": 0.2, "Vzz_axis": "towards a neighbouring Be", "isotope": "35Cl", "quadrupole_coupling_size_MHz": 19.1, "highest_NQR_line_MHz": 9.6}, "Cl3": {"Vzz_1e21_V_per_m2": 9.63, "asymmetry": 0.11, "Vzz_axis": "towards a neighbouring Be", "isotope": "35Cl", "quadrupole_coupling_size_MHz": 19.0, "highest_NQR_line_MHz": 9.53}}}, "structure": {"cell": {"a": 8.607, "b": 11.45, "c": 9.353, "beta": 114.03}, "sites": [["K", "4e", 0, 0.3559, 0.25], ["Ca", "4a", 0, 0, 0], ["Be", "4e", 0, 0.6871, 0.25], ["Cl", "4e", 0, 0.0977, 0.25], ["Cl", "8f", 0.1189, 0.2132, 0.6446], ["Cl", "8f", 0.1686, 0.4169, 0.9225]], "relaxed_in": "r²SCAN+rVV10", "starting_structure": "a calculated one from the Alexandria database"}, "ground_state": {"method": "r²SCAN+rVV10", "program": "dft", "energy_above_hull_meV_per_atom": 34, "magnetic_order": "none"}, "notes_on_the_results": {"notes": ["By Löwdin's projections, Cl1's p orbital along the axis of Vzz holds 1.82 electrons, and the two across it 1.88 each on average; Cl2's p orbital along the axis of Vzz holds 1.71 electrons, and the two across it 1.89 each on average; Cl3's p orbital along the axis of Vzz holds 1.70 electrons, and the two across it 1.90 each on average. These counts move charge from anions to cations, so they compare only between sites with like neighbours, and to about 0.03 electron. In our tests an imbalance of under 0.2 electron followed the gradient poorly.", "Where the asymmetry is near 1, Vzz's sign and axis say little."]}, "run_times": {"this_property": ["r²SCAN+rVV10 single point with electric field gradients (16 atoms, 100 k-points): 15 s on 16 vCPUs (Intel Xeon).", "r²SCAN+rVV10 single point (16 atoms, 100 k-points): 22 s on 16 vCPUs (Intel Xeon).", "Together these used 9.9 vCPU-minutes."]}}